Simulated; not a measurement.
{"material": "amorphous Al₆₇Ge₃₃ oxide", "family": "silicate glasses and oxynitrides", "design": {"base": "Al", "second": "Ge", "second_percent": 33, "third": null, "third_percent": 0, "fourth": null, "fourth_percent": 0, "nitrogen": 0}, "nominal_atomic_percent": {"Al": 25.14, "Ge": 12.38, "O": 62.48}, "method": "One cell of this glass, which learned potentials quenched from the melt and DFT then relaxed. One cell's values scatter about the glass's. Springs kept the hot anions from pairing. So fast a quench leaves more disorder than a real glass has, and the composition may really crystallise or unmix. VASP then calculated the cells in r²SCAN+rVV10 at one k-point, without spin. A cell counts as relaxed if no force is over 0.15 eV/Å. A learned potential proposes how the ions follow a strain or a field, and directions in which it slides are pinned. That can leave one cell's modulus a fifth too high. The moduli are Voigt's averages, an upper bound. Neighbours are counted within 1.32 times the cation's usual distance to its three nearest anions, and their means are over the cations. The mean bond length averages each kind of bond's median. The formation energy is from the elements' crystals and molecules, whose runs had their own cutoff and k-meshes, with no correction. The electrons' responses are plain r²SCAN's. The spectrum is of independent electrons on a finer mesh, with the empty bands raised by HSE06's shift. Tauc's line is fitted where α is 30,000 to 200,000 per cm, and no gap is given where it ends well below the cells' lowest transitions. The index is at 633 nm, from ε∞ in a finite field, with that spectrum's dispersion.", "check_against_measurements": {"summary": "Against measurements on dense films and bulk glasses of oxides and oxynitrides, this method's mean error, and its root-mean-square error in a change, were: density 1% low and 5% (45 cases); Young's modulus 18% low and 21% (29 cases); index 1% high and 3% (34 cases); dielectric constant κ 3% low and 37% (76 cases); Tauc gap 13% low and 23% (31 cases, and 1 with no value). Over amorphous materials of all sorts, they were 1% high and 2% for 50 bond lengths, and 1% high and 13% for 53 coordination numbers. No formation energy or thermal conductivity was compared.", "properties": {"density": {"bar": "met", "least_change_taken_as_resolved": "12%"}, "Young's modulus": {"bar": "missed, with an error in a change of 21% (23% among films), against a bar of 11% and 64% for predicting no change", "least_change_taken_as_resolved": "26%"}, "refractive index": {"bar": "missed, with an error in a change of 4.1% among films, against a bar of 3.5% and 19% for predicting no change", "least_change_taken_as_resolved": "7%"}, "dielectric constant κ": {"bar": "missed, with an error in a change of 37% (45% among films), against a bar of 15% and 90% for predicting no change", "least_change_taken_as_resolved": "45%"}, "Tauc gap": {"bar": "missed, with an error in a change of 23%, against a bar of 9% and 39% for predicting no change", "least_change_taken_as_resolved": "26%"}, "mean bond length": {"bar": "missed, with an error in a change of 2.7% among films, against a bar of 2% and 22% for predicting no change", "least_change_taken_as_resolved": "4%"}, "mean coordination number": {"bar": "missed, with an error in a change of 13% (15% among films), against a bar of 10% and 69% for predicting no change", "least_change_taken_as_resolved": "17%"}}}, "atoms_in_the_cell": {"Al": 24, "Ge": 12, "O": 60}, "density_g_per_cm3": 3.8, "youngs_modulus_gpa": 101.806, "mean_coordination": 4.5, "mean_bond_length_angstrom": 1.808, "formation_energy_ev_per_atom": -2.65, "bulk_modulus_gpa": 93.457, "shear_modulus_gpa": 38.608, "failures": [], "structure_from_the_learned_potential": {"cubic_cell_side_angstrom": 10.278, "positions_angstrom": {"Al": [[9.023, 6.999, 1.779], [5.449, 8.171, 2.682], [7.501, 3.483, 5.651], [2.344, 7.649, 2.262], [6.022, 1.821, 8.283], [3.572, 8.137, 10.169], [1.903, 9.912, 8.709], [1.847, 2.824, 4.729], [3.284, 1.538, 7.038], [9.744, 2.118, 1.941], [0.248, 5.131, 6.662], [9.192, 8.335, 5.905], [9.047, 10.194, 8.63], [8.207, 0.666, 4.389], [5.577, 9.948, 5.974], [6.644, 8.621, 7.968], [8.361, 6.331, 9.394], [5.327, 0.559, 3.181], [7.374, 6.03, 6.732], [3.484, 4.824, 3.226], [4.786, 6.902, 5.558], [3.96, 1.256, 10.213], [0.21, 8.542, 0.346], [0.071, 9.861, 3.104]], "Ge": [[2.976, 5.488, 8.64], [0.306, 2.03, 7.079], [2.789, 9.657, 4.704], [0.404, 5.067, 3.268], [7.395, 6.372, 3.878], [1.805, 7.681, 6.586], [7.798, 3.554, 0.04], [4.546, 4.124, 6.31], [0.33, 4.67, 10.13], [2.567, 1.678, 2.202], [6.16, 3.61, 2.752], [6.572, 10.006, 0.316]], "O": [[2.151, 8.3, 8.171], [2.564, 3.318, 3.134], [9.203, 1.397, 7.824], [7.31, 7.217, 2.323], [9.617, 3.122, 0.257], [3.187, 2.906, 5.955], [9.039, 7.586, 0.047], [9.29, 6.22, 3.457], [10.196, 3.45, 2.911], [5.744, 5.612, 6.38], [1.754, 1.12, 7.8], [8.524, 4.751, 6.427], [4.082, 4.339, 7.984], [4.056, 7.791, 1.66], [10.276, 5.627, 1.346], [9.318, 9.524, 4.625], [3.981, 6.719, 9.274], [0.651, 3.642, 7.544], [0.31, 9.784, 9.42], [6.245, 9.675, 2.022], [5.947, 2.988, 6.467], [6.557, 0.073, 4.572], [6.355, 0.223, 7.509], [5.921, 8.697, 9.633], [4.131, 0.872, 1.842], [8.885, 0.818, 2.761], [1.954, 5.899, 7.227], [0.094, 7.043, 6.258], [2.601, 1.088, 4.004], [8.193, 0.034, 10.138], [8.491, 8.985, 7.44], [3.882, 0.172, 6.098], [1.758, 8.941, 3.325], [1.825, 7.899, 0.585], [8.342, 2.134, 5.202], [4.438, 9.36, 3.846], [4.919, 4.68, 2.218], [5.616, 8.257, 6.531], [5.603, 2.26, 3.627], [2.033, 4.777, 9.951], [2.609, 2.238, 0.515], [5.783, 1.216, 10.132], [4.251, 1.797, 8.431], [0.919, 4.591, 4.962], [7.097, 4.562, 4.058], [0.878, 0.962, 2.059], [3.187, 7.655, 5.434], [7.139, 3.078, 8.834], [9.94, 8.537, 2.022], [1.42, 9.327, 5.875], [7.68, 5.259, 0.29], [5.647, 6.999, 4.011], [7.855, 7.162, 5.425], [2.093, 5.969, 2.9], [3.97, 5.121, 4.909], [9.785, 5.487, 8.796], [3.303, 9.893, 9.794], [0.647, 1.791, 5.423], [7.292, 6.894, 8.196], [7.36, 2.932, 1.634]]}}, "structure_relaxed_by_dft": {"cubic_cell_side_angstrom": 10.27, "positions_angstrom": {"Al": [[9.007, 6.993, 1.776], [5.471, 8.158, 2.673], [7.501, 3.474, 5.654], [2.349, 7.647, 2.258], [6.021, 1.827, 8.247], [3.584, 8.134, 10.158], [1.913, 9.906, 8.712], [1.841, 2.829, 4.72], [3.276, 1.54, 7.031], [9.738, 2.104, 1.921], [0.24, 5.129, 6.657], [9.2, 8.337, 5.905], [9.045, 10.181, 8.628], [8.206, 0.663, 4.385], [5.56, 9.929, 5.955], [6.627, 8.618, 7.961], [8.328, 6.329, 9.395], [5.319, 0.559, 3.182], [7.368, 6.035, 6.722], [3.477, 4.833, 3.218], [4.772, 6.889, 5.549], [3.969, 1.267, 10.198], [0.212, 8.526, 0.345], [0.072, 9.855, 3.094]], "Ge": [[2.988, 5.484, 8.646], [0.301, 2.035, 7.082], [2.779, 9.65, 4.7], [0.401, 5.054, 3.25], [7.392, 6.367, 3.879], [1.807, 7.668, 6.589], [7.777, 3.548, 0.039], [4.543, 4.12, 6.303], [0.323, 4.66, 10.11], [2.564, 1.681, 2.191], [6.147, 3.605, 2.757], [6.577, 10.011, 0.321]], "O": [[2.195, 8.3, 8.167], [2.563, 3.326, 3.126], [9.191, 1.398, 7.831], [7.293, 7.223, 2.315], [9.601, 3.11, 0.256], [3.185, 2.905, 5.945], [9.026, 7.581, 0.045], [9.263, 6.202, 3.451], [10.195, 3.425, 2.906], [5.741, 5.603, 6.37], [1.754, 1.121, 7.803], [8.517, 4.752, 6.42], [4.089, 4.33, 7.985], [4.059, 7.796, 1.663], [10.257, 5.614, 1.347], [9.315, 9.516, 4.616], [4.009, 6.702, 9.288], [0.643, 3.649, 7.556], [0.315, 9.753, 9.4], [6.245, 9.678, 2.025], [5.948, 2.975, 6.47], [6.559, 0.069, 4.571], [6.341, 0.214, 7.495], [5.92, 8.696, 9.631], [4.139, 0.886, 1.839], [8.878, 0.817, 2.758], [1.958, 5.89, 7.231], [0.091, 7.028, 6.266], [2.584, 1.092, 3.995], [8.204, 0.049, 10.142], [8.488, 8.973, 7.44], [3.869, 0.174, 6.092], [1.757, 8.938, 3.317], [1.831, 7.896, 0.582], [8.339, 2.12, 5.217], [4.442, 9.356, 3.856], [4.912, 4.682, 2.212], [5.598, 8.244, 6.524], [5.591, 2.255, 3.638], [2.031, 4.782, 9.958], [2.612, 2.249, 0.501], [5.79, 1.231, 10.115], [4.253, 1.794, 8.417], [0.909, 4.584, 4.955], [7.089, 4.546, 4.063], [0.878, 0.945, 2.028], [3.179, 7.65, 5.421], [7.14, 3.079, 8.809], [9.935, 8.52, 2.023], [1.399, 9.309, 5.88], [7.656, 5.255, 0.303], [5.646, 6.994, 4.011], [7.854, 7.17, 5.425], [2.091, 5.976, 2.901], [3.963, 5.126, 4.901], [9.753, 5.486, 8.788], [3.313, 9.891, 9.798], [0.657, 1.783, 5.427], [7.27, 6.892, 8.189], [7.345, 2.921, 1.635]]}}, "run_times": ["melt and quench on the learned potential PET-MAD-S 1.6 (with VASP's single points, to correct its pressure), 6 runs (96 to 104 atoms): 3,376 to 6,080 s each on 4 vCPUs (Intel Xeon).", "r²SCAN+rVV10 relaxation in VASP, 6 runs (96 to 104 atoms): 503 to 1,239 s each on 16 vCPUs (AMD EPYC).", "r²SCAN response to a field in VASP, 4 runs (96 to 104 atoms): 902 to 1,931 s each on 16 vCPUs (AMD EPYC, Intel Xeon).", "r²SCAN+rVV10 force constants in VASP, 4 runs (96 to 104 atoms): 709 to 1,228 s each on 16 vCPUs (AMD EPYC, Intel Xeon).", "r²SCAN+rVV10 elastic constants in VASP, 6 runs (96 to 104 atoms): 1,190 to 2,202 s each on 16 vCPUs (AMD EPYC, Intel Xeon).", "HSE06 levels in VASP, 4 runs (96 to 104 atoms): 183 to 347 s each on 16 vCPUs (AMD EPYC).", "r²SCAN optical spectrum in VASP, 4 runs (96 to 104 atoms): 500 to 898 s each on 16 vCPUs (AMD EPYC, Intel Xeon)."]}